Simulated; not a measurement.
{"formula": "Rb2CuPu3O12", "space_group": "P-1", "property": "relaxed structure and formation energy", "method": {"name": "r²SCAN", "program": "dft", "known_error": "On compounds of Pa to Cm in our tests, with or without rVV10, it missed over 50 measured formation enthalpies by 0.07 to 0.08 eV per atom and 147 volumes by 2.2% on average."}, "notes": ["A learned potential took the relaxation's first steps, and DFT finished it. No distortion of lower symmetry was looked for, except any that an order of spins or orbitals brings, so the crystal may be unstable against one.", "The values with spin–orbit coupling rest on a further run, with no atom moved and the spins started along c. All the others leave it out. With Pa to Cm we haven't tested the coupling's effect on the formation energy against measurement, and it can differ much between functionals and between programs.", "The hull is built from a list of measured and predicted phases of these elements, in the same method. Most of those were relaxed by a learned potential and then loosely by DFT, which in a few left the potential's cell as it was.", "In our tests the cohesive energies of 22 transition metals missed by 0.4 eV per atom on average, and a compound carries its elements' errors in proportion.", "In our tests the cohesive energies of Th to Cm missed by up to 1 eV per atom.", "The density takes Pu's mass number as 244.", "A label such as Pu1 counts that element's sites, in the structure's order.", "The formation energy is relative to bcc Rb, fcc Cu, distorted δ-Pu (not its usual form, antiferromagnetic in r²SCAN, unlike the real metal) and O₂ molecules.", "Our list of phases has no other structure of this formula, so none was compared.", "A partly filled 5f shell has several states in r²SCAN, and a calculation can end in one that is up to 0.1 eV per atom above the lowest, with another gap and another ranking of the magnetic orders. An order of the 5f electrons can distort a crystal far more here than it really does: in our tests it strained a cubic one by 3.5%.", "The moments on plutonium are the spins alone, without the orbital moment, which opposes the spin and is usually as large or larger. The real moments on plutonium, and their order, may be quite different, or they may vanish.", "Plutonium has no stable isotope, so this crystal is radioactive.", "r²SCAN can choose the wrong magnetic order, or give one to a crystal that really has none."], "caution": "Some of these results are doubtful; see the notes after them.", "values": {"formation_energy_eV_per_atom": -2.221, "energy_above_hull_meV_per_atom": 71, "cohesive_energy_eV_per_atom": 4.95, "band_gap_eV": 0.46, "gap_is_direct": false, "least_direct_gap_eV": 0.69, "density_g_per_cm3": 6.26, "volume_Å3_per_atom": 17.07, "magnetic_order": "ferrimagnetic", "kind_of_order_is_decided_in_this_method": true, "net_moment_μB_per_formula_unit": 1.0, "formation_energy_with_spin_orbit_eV_per_atom": -2.308, "band_gap_with_spin_orbit_eV": 0.43, "dimensions_of_bonding": 3, "is_polar": false, "nearest_neighbours_Å": {"Pu–O": 1.81, "Cu–O": 1.91, "Rb–O": 3.0}, "neighbours": {"Rb": "12 O at 3.00 to 3.71 Å [3 more O at 3.87 to 3.96 Å]", "Cu": "6 O (2 at 1.91, 2 at 1.94 and 2 at 2.40 Å) [CuO₆ octahedron, uneven bonds, angles 83 to 97°]", "Pu1 and Pu2": "6 O (4 at 1.81 to 1.96 and 2 at 2.18 to 2.30 Å) [PuO₆ octahedron, uneven bonds, angles 86 to 94°]", "Pu3": "6 O (2 at 1.88, 2 at 2.04 and 2 at 2.27 Å) [PuO₆ octahedron, uneven bonds, angles 86 to 94°]", "O1 and O5": "1 Pu at 1.88 to 1.90 Å, 1 Cu at 1.91 to 1.94 Å and 1 Rb at 3.17 to 3.35 Å", "O2 and O4": "2 Pu (1 at 1.93 to 1.96 and 1 at 2.27 to 2.30 Å) (138 to 140° apart) and 3 Rb at 3.44 to 3.71 Å", "O3": "1 Pu at 1.81 Å, 1 Cu at 2.40 Å and 1 Rb at 3.19 Å", "O6": "2 Pu at 2.04 and 2.18 Å (134° apart) and 2 Rb at 3.00 and 3.26 Å"}, "shortest_distances_of_other_pairs_Å": {"Cu–Pu": 3.57, "Pu–Pu": 3.88}, "lowest_mixture_of_other_formulas": [{"formula": "RbPuO4", "space_group": "P2_1/c", "share_of_atoms": 0.667, "formation_energy_eV_per_atom": -2.411, "structure_is_by_analogy": true}, {"formula": "PuO2", "space_group": "Fm-3m", "share_of_atoms": 0.167, "formation_energy_eV_per_atom": -3.581, "structure_is_from": "the Materials Project"}, {"formula": "Cu3O4", "space_group": "P2_1/c", "share_of_atoms": 0.13, "formation_energy_eV_per_atom": -0.668, "structure_is_by_analogy": true}, {"formula": "O2", "space_group": "C2/m", "share_of_atoms": 0.037, "formation_energy_eV_per_atom": -0.028, "structure_is_from": "the Materials Project"}], "energy_above_that_mixture_meV_per_atom": 71}, "structure": {"cell": {"a": 7.139, "b": 7.211, "c": 7.615, "alpha": 64.85, "beta": 64.57, "gamma": 65.44}, "sites": [["Rb", "2i", 0.399, 0.3758, 0.3302], ["Cu", "1a", 0, 0, 0], ["Pu", "1b", 0, 0, 0.5], ["Pu", "1c", 0, 0.5, 0], ["Pu", "1d", 0.5, 0, 0], ["O", "2i", 0.0577, 0.7001, 0.0559], ["O", "2i", 0.0737, 0.6567, 0.7138], ["O", "2i", 0.0787, 0.0912, 0.6388], ["O", "2i", 0.3025, 0.9204, 0.3353], ["O", "2i", 0.3086, 0.9469, 0.9299], ["O", "2i", 0.339, 0.317, 0.9576]], "relaxed_in": "r²SCAN", "before_relaxation": {"source": "a calculated one from the Alexandria database", "space_group": "R-3m", "cell": {"a": 7.86, "c": 17.504}, "sites": [["Rb", "6c", 0, 0, 0.3751], ["Cu", "3a", 0, 0, 0], ["Pu", "9d", 0.5, 0, 0.5], ["O", "18h", 0.1286, 0.8714, 0.9364], ["O", "18h", 0.1297, 0.8703, 0.1911]]}}, "notes_on_the_results": {"notes": ["The crystal's relaxation began in space group R-3m with 18 atoms in the primitive cell, and didn't keep that symmetry.", "Through its 6 O, Cu shares corners with 6 Pu. Through its 6 O, each Pu shares corners with 2 Cu and 4 Pu (Pu–O–Pu 134 to 140°). That count leaves out Rb.", "Against the structure on which the magnetic orders were first compared, the lowest one's relaxation strains the crystal by up to 4.9% and shifts atoms by up to 0.29 Å.", "The band gap is indirect, from the zone-boundary point k = (0, 0.5, 0.5) to the zone-boundary point k = (0.5, 0.5, 0.5). Both edges of the gap belong to the majority spin. The least direct gap within one spin lies at a point near k = (0.25, 0.54, 0.62). r²SCAN puts the filled 5f levels of plutonium too high and the empty ones too low, so the real gap may be much wider than r²SCAN's, as it was by 1.5 to 2 eV in our tests of three dioxides. Here k is in the reciprocal axes of the conventional cell.", "Spin–orbit coupling changes the gap by at most a third, and on average narrows the direct gaps by under a third of the least one, so the bands are taken not to be inverted by it."]}, "run_times": {"relaxation_and_ground_state": ["The learned potential PET-OMat, first guess at the structure, which DFT may not use (18 atoms): 8 s on 4 vCPUs (AMD EPYC).", "r²SCAN single point, 5 runs (18 atoms): from 39 s (108 k-points, light settings) to 74 s (98 k-points, spin-polarised, light settings) on 4 vCPUs (Intel Xeon), summing to 5.2 min.", "r²SCAN single point, 23 runs (spin-polarised): from 26 s (18 atoms, 108 k-points, light settings) to 8.2 min (36 atoms, 54 k-points, light settings) on 16 vCPUs, summing to 54 min.", "r²SCAN relaxation, 5 runs (spin-polarised): from 2.6 min (18 atoms, 5×5×5 k-mesh, 9 steps) to 27 min (36 atoms, 200 k-points, 5 steps) on 16 vCPUs (Intel Xeon), summing to 74 min.", "r²SCAN relaxation, unconverged (36 atoms, 72 k-points, spin-polarised, 30 steps): 1.9 h on 16 vCPUs (Intel Xeon).", "r²SCAN single point with band energies, 3 runs (18 atoms, spin-polarised): from 71 s (48 k-points, bands at 19 k-points) to 5.5 min (150 k-points, bands at 247 k-points) on 16 vCPUs (Intel Xeon), summing to 9.9 min.", "r²SCAN+SOC single point with band energies, 2 runs (18 atoms, 48 k-points): 7.8 min (bands at 19 k-points) and 67 min (with a search for the band edges over many further k-points) on 16 vCPUs.", "Together these used 87 vCPU-hours."]}}